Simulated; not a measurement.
{"material": "A free film of monoclinic (P2₁/c) HfO2 with (011) faces, 8 layers of cations thick, at its crystal's own lattice, with 3 × (HCl taken up) on each face of the cell", "series": ["A free film of monoclinic (P2₁/c) HfO2 with (011) faces, 8 layers of cations thick, at its crystal's own lattice, with both faces ended alike. What changes is the ending.", "A free film of monoclinic (P2₁/c) HfO2 with (011) faces, 8 layers of cations thick, at its crystal's own lattice, with n × (HCl taken up) on each face of the cell. What changes is the number n.", "A free film of a compound in the phase monoclinic (P2₁/c) with (011) faces, 8 layers of cations thick, at its crystal's own lattice, with 3 × (HCl taken up) on each face of the cell. What changes is the compound.", "A free film of HfO2 with faces that come from the fluorite cube's {110}, 8 layers of cations thick, at its crystal's own lattice, with 3 × (HCl taken up) on each face of the cell. What changes is the phase and its face."], "method": "Plane-wave PAW DFT in VASP 6.6.1, with static nuclei and a 600 eV cutoff, on a neutral periodic film of Hf16O32Cl6H6 with 14 Å of vacuum and a dipole correction. It was cut from the crystal's r²SCAN+rVV10 structure (indexed on a cell of 5.087, 5.183 and 5.249 Å at 90.0°, 99.3° and 90.0°), with a face of 5.087 × 7.377 Å at 83.4°. Energies are on a 3×1 k-mesh that is shifted off Γ. Levels are on a 2×2 one with Γ, which can miss a band's edge, and so are HSE06's energies, as differences from r²SCAN+rVV10's. One-shot HSE06 is HSE06's energy and levels on r²SCAN+rVV10's orbitals, without self-consistency. There is no vibrational energy, substrate or electrode. The learned potential PET-MAD, with an electrostatic term of ours, relaxed 1265 arrangements of a face on 3 cuts of the crystal, with the inside held, and then 77 whole films. It also relaxed 3 starts made from the forms that like films take at another thickness or strain, in a smaller cell or in a like compound. With steps from PET-MAD, r²SCAN+rVV10 relaxed 3 structures, and this is the lowest that keeps the phase. The others ended +0.05 and +0.10 eV from it. No larger cell was searched, and no other phase unless this film or a like one fell into it. Every atom was free, with no symmetry. The other functionals' values are single points on that structure and on its crystal's. By our own marks, a film keeps its phase if at most a twentieth of its middle layers' bonds break, as few are new, and as vectors they lie within 0.42 Å of the crystal's on average. A bond that moves by over 1.2 Å counts as broken.", "known_errors": ["We have no measured energy for this sort of ending.", "The crystals' ionisation energies in HSE06, one-shot or self-consistent, against 9 from photoemission on oxides and GaN: 7% off on average (our mark is 10%), and 3 are too large in size; the changes between them are 71% off (mark 50%), and 24 of 27 go the right way. This missed our marks.", "A search with twice the effort, from another seed, found a lower form, by over 0.02 J/m², in 3 of 34 films with an ending or moved ions that keep their phase. The largest gain was 0.09 J/m², or 8% of their mean surface energy.", "The records give the forms so found, but a film with no such start may have missed as much.", "With hydrogen on the faces, the levels depend on which of several nearly tied arrangements is lowest. In 33 of our first 94 watered films with several forms, those within 0.1 eV of each other differed by over 0.5 eV in the vacuum's step, and by up to 1.9 eV, or 30% of an ionisation energy.", "In PBEsol, Quantum ESPRESSO's energies for each area differ from VASP's by 1.1% on average, in 82 of our bare films.", "On average over the 348 of our bare HfO2 films that had both, one-shot HSE06 differs from self-consistent HSE06 by 0.3% in the energy for each area, +0.05 eV (+0.6%) in the ionisation energy and +0.13 eV (+2.5%) in the gap.", "Another code, our DFT code, with its own PAW files, puts the polar, antipolar and tetragonal crystals' r²SCAN+rVV10 energies over the monoclinic's within 2.1 meV per cation of VASP's, and within 3.5%."], "doubts": ["Some of these results are doubtful; see the notes after them."], "thickness_at_the_crystal's_density_nm": 1.47, "r²SCAN+rVV10_phase": "Of the 78 bonds that its middle has as cut, it has broken 0, and it has made 0 new. As vectors they lie 0.07 Å from the crystal's. The coordination there is 6.7. So it keeps its phase.", "energies": {"about": "The film's energy over that of its crystal and the gases, for the area of its two faces, so it's their mean. The cell takes up 6 HCl, as free molecules at 0 K.", "surface_energy_J_per_m2": {"r²SCAN+rVV10": -0.22, "r²SCAN": -0.232, "PBEsol": -0.252, "LDA": -0.463, "one-shot HSE06": -0.194}, "the_compound's_usual_phase": "monoclinic (P2₁/c)", "the_film's_energy_over_that_phase's_crystal_and_the_gases_meV_per_cation": {"r²SCAN+rVV10": -63.9, "r²SCAN": -67.5, "PBEsol": -73.4, "LDA": -134.6, "one-shot HSE06": -56.4}, "coverage": "8.05 × (HCl taken up) per nm²", "energy_of_the_change_from_the_bare_film_eV": {"for": "each (HCl taken up)", "r²SCAN+rVV10": -1.709, "r²SCAN": -1.538, "PBEsol": -1.463, "LDA": -1.78, "one-shot HSE06": -1.402, "methods_agree_on_the_sign": "yes"}}, "r²SCAN+rVV10_stress": {"about": "The film's stress beyond its crystal's, as the mean of its two faces. It's positive where a face would shrink, and x is along the cell's first axis.", "surface_stress_N_per_m": {"xx": -1.9, "yy": -0.37, "xy": 0.37}}, "levels_eV": {"the_top's_vacuum_over_the_bottom's": {"r²SCAN+rVV10": 0.0, "r²SCAN": 0.0, "PBEsol": 0.0, "LDA": 0.0}, "about_the_edges": "Against the vacuum beside each face. The film's own edges are its last filled and first empty levels, wherever in the film they lie. The crystal's edges are those of the bulk, placed by the mean potential at the middle layers' cations, so they leave out surface states and confinement.", "the_film's_own_edges": {"r²SCAN+rVV10": {"top": {"ionisation_energy": 8.3, "electron_affinity": 4.13}, "bottom": {"ionisation_energy": 8.3, "electron_affinity": 4.13}, "gap": 4.17}, "one-shot HSE06": {"top": {"ionisation_energy": 8.92, "electron_affinity": 3.66}, "bottom": {"ionisation_energy": 8.92, "electron_affinity": 3.66}, "gap": 5.26}}, "the_crystal's_edges": {"r²SCAN+rVV10": {"top": {"ionisation_energy": 8.77, "electron_affinity": 4.22}, "bottom": {"ionisation_energy": 8.77, "electron_affinity": 4.22}, "gap": 4.56}, "one-shot HSE06": {"top": {"ionisation_energy": 9.51, "electron_affinity": 3.76}, "bottom": {"ionisation_energy": 9.51, "electron_affinity": 3.75}, "gap": 5.75}}, "change_in_the_crystal's_ionisation_energy_from_the_bare_film_as_the_faces'_mean": {"r²SCAN+rVV10": 2.41, "one-shot HSE06": 2.41, "methods_agree_on_the_sign": "yes"}}, "r²SCAN+rVV10_structure": {"about": "Coordinations are Hoppe's effective ones, with their weighted bond lengths. An anion's charge is Bader's, with its hydrogens'. A face's anions are those down to 1.2 Å under its outer layer of cations.", "space_group_within_0.05_A": "P-1", "its_cut_leaves_two_like_faces": true, "the_crystal": {"coordination": 6.8, "bond_A": 2.125, "bader_charge_e": 2.65, "anions": ["4 O on 3 cations at 2.08 Å, -1.30 e", "4 O on 4 cations at 2.19 Å, -1.35 e"]}, "layers_of_cations_from_the_top": {"coordination": [6.0, 6.7, 6.7, 6.7, 6.7, 6.7, 6.7, 6.0], "bond_A": [2.173, 2.118, 2.123, 2.122, 2.122, 2.123, 2.118, 2.173], "bader_charge_e": [2.62, 2.66, 2.65, 2.65, 2.65, 2.65, 2.66, 2.62]}, "spacings_between_them_A": [1.533, 2.125, 1.548, 2.138, 1.548, 2.125, 1.533], "their_changes_from_the_crystal's_percent": [0.6, -0.7, 1.6, -0.1, 1.6, -0.7, 0.6], "each_face's_anions_and_any_foreign_ones_inside": {"top": ["2 Cl on 1 cation at 2.40 Å, -0.64 e", "1 ClH on 0 cations, -0.02 e", "3 O on 3 cations at 2.08 Å, -1.30 e", "1 OH on 2 cations at 2.10 Å, -0.66 e", "1 OH on 3 cations at 2.27 Å, -0.70 e"], "bottom": ["2 Cl on 1 cation at 2.40 Å, -0.64 e", "1 ClH on 0 cations, -0.02 e", "3 O on 3 cations at 2.08 Å, -1.30 e", "1 OH on 2 cations at 2.09 Å, -0.66 e", "1 OH on 3 cations at 2.27 Å, -0.70 e"]}, "cell_A": [[5.087, 0.0, 0.0], [0.849, 7.328, 0.0], [0.0, 0.0, 33.0]], "fractional_positions": {"Cl": "0.0332 0.6703 0.7876; 0.6543 0.3550 0.7618; 0.4284 0.9418 0.7588; 0.4826 0.5577 0.2412; 0.2572 0.1443 0.2381; 0.8771 0.8297 0.2124", "H": "0.8499 0.5603 0.7844; 0.1776 0.5347 0.7301; 0.9780 0.0985 0.7233; 0.9333 0.4010 0.2767; 0.7335 0.9646 0.2699; 0.0608 0.9395 0.2157", "O": "0.2307 0.4932 0.7028; 0.8739 0.0999 0.6985; 0.7442 0.6334 0.6895; 0.4111 0.1512 0.6691; 0.2582 0.8333 0.6653; 0.9026 0.3511 0.6414; 0.8080 0.8815 0.6351; 0.4209 0.4803 0.6324; 0.3225 0.0033 0.5912; 0.9407 0.6130 0.5872; 0.8452 0.1370 0.5816; 0.4804 0.6581 0.5580; 0.3452 0.3357 0.5543; 0.9885 0.8586 0.5293; 0.8836 0.3808 0.5247; 0.5122 0.9917 0.5195; 0.3989 0.5078 0.4805; 0.0275 0.1188 0.4753; 0.9226 0.6409 0.4707; 0.5659 0.1638 0.4457; 0.4309 0.8414 0.4420; 0.0659 0.3625 0.4184; 0.9706 0.8865 0.4128; 0.5886 0.4962 0.4088; 0.4903 0.0192 0.3676; 0.1033 0.6180 0.3649; 0.0087 0.1484 0.3586; 0.6531 0.6662 0.3347; 0.5003 0.3482 0.3308; 0.1670 0.8661 0.3105; 0.0374 0.3995 0.3015; 0.6805 0.0061 0.2972", "Hf": "0.5838 0.8982 0.6920; 0.6033 0.3711 0.6883; 0.0610 0.6174 0.6492; 0.0844 0.0807 0.6382; 0.6649 0.4124 0.5847; 0.6804 0.8714 0.5739; 0.1510 0.1236 0.5366; 0.1577 0.5810 0.5282; 0.7535 0.9185 0.4718; 0.7602 0.3759 0.4634; 0.2309 0.6281 0.4261; 0.2463 0.0871 0.4152; 0.8269 0.4187 0.3618; 0.8502 0.8820 0.3508; 0.3080 0.1283 0.3117; 0.3275 0.6012 0.3080"}}, "notes_on_the_results": {"doubts": ["Some of its molecules are on no cation, and can turn at little cost, so its levels and the vacuum's step are those of just one of many nearly tied arrangements."]}, "run_times": ["a crystal's r²SCAN+rVV10 relaxation in VASP, with steps from PET-MAD (12 atoms): 473 s on 16 vCPUs (AMD EPYC).", "a search of the faces with the learned potential PET-MAD, 8 runs (48 to 60 atoms): 98 to 646 s each on 16 vCPUs (AMD EPYC, Intel Xeon).", "a film's r²SCAN+rVV10 relaxation in VASP, with steps from PET-MAD, 5 runs (48 to 60 atoms): 456 to 2,140 s each on 16 vCPUs (AMD EPYC, Intel Xeon).", "relaxations with the learned potential PET-MAD, 7 runs (48 to 60 atoms): 19 to 42 s each on 8 vCPUs (AMD EPYC, Intel Xeon).", "a film's single points in VASP, in r²SCAN+rVV10, r²SCAN, PBEsol and the LDA, with Bader's charges by critic2, 2 runs (48 to 60 atoms): 907 to 1,207 s each on 16 vCPUs (AMD EPYC).", "a film's one-shot HSE06 single point in VASP, after one in r²SCAN+rVV10, 2 runs (48 to 60 atoms): 457 to 849 s each on 16 vCPUs (AMD EPYC, Intel Xeon).", "a crystal's single points in VASP, in r²SCAN+rVV10, r²SCAN, PBEsol and the LDA, with Bader's charges by critic2 (12 atoms): 224 s on 8 vCPUs (AMD EPYC).", "a crystal's one-shot HSE06 single point in VASP, after one in r²SCAN+rVV10, 2 runs (12 atoms): 135 to 172 s each on 8 vCPUs (AMD EPYC).", "a crystal's single points in VASP, in r²SCAN+rVV10, r²SCAN, PBEsol and the LDA, with Bader's charges by critic2 (12 atoms): 176 s on 16 vCPUs (AMD EPYC).", "a film's HSE06 single point in VASP, after one in r²SCAN+rVV10 (48 atoms): 3,229 s on 32 vCPUs (AMD EPYC).", "a crystal's HSE06 single point in VASP, after one in r²SCAN+rVV10 (12 atoms): 598 s on 32 vCPUs (AMD EPYC).", "a molecule's r²SCAN+rVV10 relaxation in VASP, and its single points in the other functionals (2 atoms): 239 s on 16 vCPUs (AMD EPYC)."]}